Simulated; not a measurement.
{"step": "Si2H6* + F* → SiH3SiH2* + HF*", "covered_by": "F*, 18 in the cell, or 14.5 a nm²", "face": "tetragonal MoSi₂(112)", "about": "Part of a network of reactions for the thermal atomic layer deposition of MoSi2 on itself. The slab was cut from the crystal at rev-vdW-DF2's lattice (a = 3.215, c = 7.867 Å), and is 8.3 Å thick, with its lowest 57% of atoms held and Si outermost. In rev-vdW-DF2 it had the lowest surface energy of 19 endings of 9 low-index faces that aren't polar, each in its smallest cell, at chemical potentials midway between those of the film's equilibria with its two neighbouring solids. In rev-vdW-DF2's tests of this slab with Cl, CO and an adatom, a finer k-mesh than the energies' moved an energy of adsorption by up to 0.02 eV (1.8%), a wider cell (where the site was the same) by 0.03 eV (2.3%), and more held layers by 0.09 eV (7.4%), where the percentages are of those energies' mean size. Its outer atoms shift off their symmetric places, in patterns that lie within 0.02 eV a cell of one another. The film is taken to be this form of the crystal, though it may grow in another, or be amorphous.", "method": "Plane-wave PAW DFT in our DFT code. rev-vdW-DF2 made the structures and vibrations, from starts that learned potentials proposed, and r²SCAN+rVV10, optB88-vdW and RPBE are single points on those structures. optB88-vdW is close kin to rev-vdW-DF2, so their agreement shows little. RPBE has no dispersion, so it binds large fragments too weakly, to the slab and to each other. A star marks what is adsorbed. Energies are electronic, with no zero-point energy unless they say so. PET-MAD ran with D3 dispersion. The slab is Mo24Si60, with its lowest 48 atoms held, in a cell of 1.24 nm² by 27.5 Å, with a dipole correction. Its k-mesh is 2×2 shifted for structures and 3×3 for energies, which are extrapolated from a Gaussian smearing of 0.2 eV. Each energy had a search for lower electronic states. rev-vdW-DF2's also tested for a magnet, and the other methods have spin only where it found one. In a bond or a structure the slab's atoms are marked (s) and the layer's (l), and z is from the slab's highest atom under the layer alone. Atoms count as bonded within 1.22 times the sum of their covalent radii plus 0.1 Å, and hollows of different stacking aren't told apart. Wavenumbers are with the slab held still, so by the reduced mass the stretch of a bond to one of its atoms is too low, by up to about half where that atom is much the lighter. The layer is held still too, so the stretch of a heavy atom's bond to one of its light atoms can be several times too low. The layer's copies are spectators, and whatever the equation names is added to them. Every structure has that same count, which stay whole on the slab but are arranged anew, and its energy is taken against the layer alone, as its own search arranged it, which needn't be the lowest way. What is added can squeeze the spectators into the rest of a small cell, which can cost more than on a wide face at this coverage. Only a metal atom that is added, bare or in a complex, may bond to spectators, and not if one of its ligands is their like. Any other bond to one counts as another species, and so as another step. Whether such a layer would form, or last at a process's temperature, isn't tested here. Each reactant and product is at its lowest found, in a cell of its own with the whole layer. But Si2H6* was sought by landing the free molecule, so a lower form may lie behind a barrier. A path may pass through such a form, and the values still count from the given one.", "the_layer_alone_in_rev-vdW-DF2": {"copies_by_their_bonds": {"F to 1 Si": 13, "F to 1 Mo and 1 Si": 3, "F to 2 Si": 2}, "it_rebuilds_the_face": "It moves atoms of the slab by up to about 1.5 Å."}, "search": "The learned potential PET-MAD began 18 scans and 40 guesses with the bonds half made, tried tops in 96 further arrangements of the spectators, and refined the lowest. DFT tried 2 of its lowest paths, and a lower one may exist. Moves between sites, of the spectators too, are taken to be faster than the step.", "known_errors": ["Against 15 barriers of small molecules on Ru, Rh, Ir and NiAl, derived from measurements (three are those of functionals that match molecular beams, one of them RPBE), the mean absolute error was 0.41 eV (46% of the mean size) in rev-vdW-DF2, 0.50 (55%) in r²SCAN+rVV10, 0.35 (39%) in optB88-vdW and 0.16 (18%) in RPBE. On average rev-vdW-DF2 put the 7 from the gas 0.56 eV (77%) too low, the 5 splittings on the surface 0.29 eV (31%) too low and the 3 recombinations 0.28 eV (22%) too high. In rev-vdW-DF2, 29 differences between them of over 0.2 eV (0.87 on average) were 58% off, and 86% had the right sign. So rev-vdW-DF2 missed our pass mark (0.2 eV and 25%, with differences under 50% off and 85% right in sign). RPBE met it. Trends between faces are barely tested. No measured case had a halogen, a precursor or a large ligand, or was on Mo or a silicide.", "That check is of clean faces. Among spectators only two values were checked, water's binding among O on Ru and CO's barrier to burning among O on Rh (with 0.44 of a layer, against the measured 0.5), and the mean absolute error was 0.18 eV (20% of the mean size) in rev-vdW-DF2, 0.33 (37%) in r²SCAN+rVV10, 0.18 (21%) in optB88-vdW and 0.27 (30%) in RPBE. These are too few for a pass.", "A lower arrangement may exist. A fragment that is no step's reactant has seldom had such a start.", "Of 161 random states and tops on covered faces, a search twice as long from another seed found one lower by over 0.1 eV for 29 (18%), by 1.12 eV at most, and only a higher one for 25. It found one for 1 of the 2 that had none.", "In 14 random cases with no spin in the narrower cells, VASP's r²SCAN+rVV10 gave the saddles' heights over their two ends within 0.008 eV of this program's on average (1.0% of their mean size), and 0.04 eV at worst."], "outcome": "The top is a saddle that was converged on DFT's forces, with a negative curvature along its mode. DFT relaxations from its two sides gave the structures before and after it. Those could stop at 0.05 eV/Å, so either may be a shelf and no true minimum.", "top_above_the_reactants_eV": {"covered": {"rev-vdW-DF2": 2.8, "r²SCAN+rVV10": 2.9, "optB88-vdW": 2.93, "RPBE": 3.26, "range": "0.46 eV, 15% of their mean size (0.13 eV without RPBE)"}, "clean": {"rev-vdW-DF2": 1.86, "r²SCAN+rVV10": 1.96, "optB88-vdW": 1.98, "RPBE": 2.0}}, "top_above_the_products_eV": {"covered": {"rev-vdW-DF2": 1.52, "r²SCAN+rVV10": 1.35, "optB88-vdW": 1.57, "RPBE": 1.89, "range": "0.54 eV, 34% of their mean size (0.22 eV without RPBE)"}, "clean": {"rev-vdW-DF2": 1.03, "r²SCAN+rVV10": 1.09, "optB88-vdW": 1.07, "RPBE": 1.25}}, "reaction_energy_eV": {"covered": {"rev-vdW-DF2": 1.28, "r²SCAN+rVV10": 1.55, "optB88-vdW": 1.36, "RPBE": 1.37, "range": "0.27 eV, 19% of their mean size (0.27 eV without RPBE)", "signs": "agree"}, "clean": {"rev-vdW-DF2": 0.82, "r²SCAN+rVV10": 0.87, "optB88-vdW": 0.91, "RPBE": 0.75}}, "rise_of_the_top_from_the_clean_face_eV": {"rev-vdW-DF2": 1.53, "r²SCAN+rVV10": 1.33, "optB88-vdW": 1.42, "RPBE": 2.29, "range": "0.96 eV, 58% of their mean size (0.20 eV without RPBE)", "signs": "agree"}, "rates": {"about": "By transition-state theory, at kT/h over the highest in free energy of the top and the two sides, with no tunnelling, diffusion or count of equivalent paths. Where two fragments meet, a constant is per site, and is to be multiplied by both coverages. The adsorbate's atoms vibrate harmonically on a rigid slab, with imaginary modes and those under 50 cm⁻¹ raised to that, which understates the entropy of what is loosely bound. They leave out the layer's own vibrations and the entropy of its arrangements.", "°C": [200, 300, 400], "forward": {"rev-vdW-DF2_zero_point_change_to_the_top_eV": -0.09, "rev-vdW-DF2_prefactor_over_the_top_at_300_°C_per_s": "1.3e+12", "log10_rate_constant_per_s": {"rev-vdW-DF2": [-16.8, -11.7, -8.1], "r²SCAN+rVV10": [-17.9, -12.6, -8.9], "optB88-vdW": [-18.2, -12.9, -9.1], "RPBE": [-21.7, -15.7, -11.6], "range": [4.9, 4.0, 3.5], "range_without_RPBE": [1.4, 1.2, 1.0]}}, "backward": {"rev-vdW-DF2_zero_point_change_to_the_top_eV": -0.17, "rev-vdW-DF2_prefactor_over_the_top_at_300_°C_per_s": "2.2e+12", "log10_rate_constant_per_s": {"rev-vdW-DF2": [-2.1, 0.5, 2.2], "r²SCAN+rVV10": [-0.3, 1.9, 3.5], "optB88-vdW": [-2.7, 0.0, 1.8], "RPBE": [-6.0, -2.8, -0.6], "range": [5.7, 4.7, 4.1], "range_without_RPBE": [2.4, 1.9, 1.7]}}}, "in_rev-vdW-DF2": {"apart": {"Si2H6*": "no bond to the slab", "F*": "F to 2 Si", "HF*": "no bond to the slab", "SiH3SiH2*": "Si to 1 Si"}, "along_the_path": {"before": {"eV_against_the_top_on_the_structures_mesh": -1.16, "parting_Si1–H4_Å": 1.58, "forming_H4–F9_Å": 2.91, "bonded": "H to 1 Si; F to 1 Si"}, "top": {"eV_against_the_top_on_the_structures_mesh": 0.0, "parting_Si1–H4_Å": 1.87, "forming_H4–F9_Å": 1.25, "bonded": "Si to 1 Si; F to 1 Si"}, "after": {"eV_against_the_top_on_the_structures_mesh": -0.63, "parting_Si1–H4_Å": 2.64, "forming_H4–F9_Å": 0.95, "bonded": "Si to 1 Si"}}, "at_the_top": {"bonds_to_the_slab_Å": {"Si1–Si(s)": [2.55], "F9–Si(s)": [1.97]}, "own_bonds_Å": {"Si1–H2": 1.49, "Si1–H3": 1.49, "Si1–H4": 1.87, "Si1–Si5": 2.38, "Si5–H6": 1.49, "Si5–H7": 1.49, "Si5–H8": 1.49, "H4–F9": 1.25}, "bader_charge_e": -0.17, "bader_charges_e": {"Si1": 1.28, "H2": -0.59, "H3": -0.58, "H4": 0.21, "Si5": 2.12, "H6": -0.62, "H7": -0.62, "H8": -0.63, "F9": -0.75}, "work_function_eV": {"the_layer_alone": 6.87, "with_it": 5.92}, "wavenumbers_cm-1": "1079i 57 62 105 118 143 177 227 294 344 377 393 467 491 601 631 795 831 880 905 909 917 2155 2189 2198 2213 2220", "to_the_nearest_spectators_Å": ["H2–F(l) 2.35", "F9–F(l) 2.46", "H7–F(l) 2.63"], "structure_Å": "Si1 0.00 0.00 1.90; H2 -0.54 1.37 2.08; H3 -1.07 -1.03 2.03; H4 1.49 -0.01 0.78; Si5 1.74 -0.39 3.47; H6 2.58 0.84 3.56; H7 2.55 -1.58 3.09; H8 1.02 -0.63 4.75; F9 2.71 0.22 0.59; Si(s) -0.02 0.00 -0.66; Si(s) 3.37 0.97 -1.11; F(l) -0.73 3.36 0.84; F(l) 3.25 -2.08 -0.10; F(l) 2.01 -3.55 1.44"}}, "doubts": ["Some of these results are doubtful; see the notes after them."], "notes_on_the_results": {"doubts": ["Si2H6*, with the layer, moves an atom of the slab by about 1.49 Å, so it doesn't simply lie on the face as that was cut.", "F*, with the layer, moves an atom of the slab by about 1.78 Å, so it doesn't simply lie on the face as that was cut.", "HF*, with the layer, moves an atom of the slab by about 1.38 Å, so it doesn't simply lie on the face as that was cut.", "In rev-vdW-DF2 1 of 5 starts of HF* didn't stay as they were. The lowest of those moved an atom of the surface by 2.1 Å, 0.33 eV above the given state.", "SiH3SiH2*, with the layer, moves an atom of the slab by about 1.36 Å, so it doesn't simply lie on the face as that was cut.", "In rev-vdW-DF2 1 of 4 starts of SiH3SiH2* didn't stay as they were. The lowest of those moved an atom of the surface by 2.1 Å, 0.04 eV below the given state, which may be short-lived.", "The top, with the layer, moves an atom of the slab by about 1.27 Å, so it doesn't simply lie on the face as that was cut."]}, "run_times": ["a search for a fragment's layers with the learned potential PET-MAD (113 atoms): 2,383 s on 16 vCPUs (AMD EPYC).", "anneals by molecular dynamics, and relaxations with a learned potential, and not DFT (102 atoms): 85 s on one shared H100.", "relaxations with a learned potential, and not DFT (102 atoms): 3 s on one shared H100.", "rev-vdW-DF2 relaxation of a slab in our DFT code, 5 runs (102 atoms): 63 to 124 s each on 16 vCPUs (AMD EPYC, Intel Xeon).", "rev-vdW-DF2 single point on a slab in our DFT code, with a search for lower electronic states, 4 runs (102 to 111 atoms): 32 to 264 s each on 16 vCPUs (AMD EPYC, Intel Xeon).", "a search for a fragment's poses with the learned potential PET-MAD (92 atoms): 175 s on 16 vCPUs (AMD EPYC).", "a search for a step's saddles with the learned potential PET-MAD, 2 runs (93 to 111 atoms): 1,531 to 3,350 s each on 16 vCPUs (AMD EPYC).", "a search for a fragment's poses among spectators with the learned potential PET-MAD (110 atoms): 943 s on 16 vCPUs (AMD EPYC).", "rev-vdW-DF2 search for a saddle and its ends in our DFT code, with the learned potential PET-MAD choosing the steps (111 atoms): 522 s on 16 vCPUs (AMD EPYC).", "r²SCAN+rVV10 single point on a slab in our DFT code, with a search for lower electronic states, 2 runs (102 to 111 atoms): 137 to 447 s each on 16 vCPUs (AMD EPYC, Intel Xeon).", "optB88-vdW single point on a slab in our DFT code, with a search for lower electronic states, 2 runs (102 to 111 atoms): 40 to 64 s each on 16 vCPUs (AMD EPYC, Intel Xeon).", "RPBE single point on a slab in our DFT code, with a search for lower electronic states, 2 runs (102 to 111 atoms): 32 to 51 s each on 16 vCPUs (AMD EPYC).", "rev-vdW-DF2 force constants of an adsorbate by finite differences in our DFT code, 2 runs (111 atoms): 431 to 574 s each on 16 vCPUs (AMD EPYC, Intel Xeon)."]}